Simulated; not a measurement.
{"formula": "YNiP", "space_group": "P-6m2", "property": "plasma frequency and Fermi velocity", "method": {"name": "r²SCAN", "program": "The DFT code and BoltzTraP2 26.3.1", "known_error": "In our tests on 28 metals, its plasma frequencies missed the measured ones by 13% in the median and were mostly too high, most of all in the magnets Fe and FeSn, at 1.7 and 2.6 times the measured."}, "notes": ["BoltzTraP2 interpolated the bands from 297 irreducible k-points. The sums over the Fermi surface are at 300 K, without spin–orbit coupling. The plasma frequency is Drude's, unscreened. All electrons are taken to have one mean free path λ, which isn't calculated. Correlations that make electrons heavier are left out."], "structure": {"cell": {"a": 3.863, "c": 3.923}, "sites": [["Y", "1a", 0, 0, 0], ["Ni", "1d", "1/3", "2/3", 0.5], ["P", "1f", "2/3", "1/3", 0.5]], "relaxed_in": "r²SCAN", "starting_structure": "a calculated one from the Alexandria database"}, "values": {"plasma_frequency_eV": 4.15, "rms_fermi_velocity_1e5_m_per_s": 4.96, "resistivity_times_mean_free_path_1e-16_ohm_m2": 14.9, "lowest_plasma_frequency_eV": 3.68, "highest_plasma_frequency_eV": 4.37, "resistivity_times_mean_free_path_along_best_axis_1e-16_ohm_m2": 14.5, "resistivity_times_mean_free_path_along_worst_axis_1e-16_ohm_m2": 15.9}, "ground_state": {"method": "r²SCAN", "program": "dft", "energy_above_hull_meV_per_atom": 0, "magnetic_order": "none"}, "notes_on_the_results": {"notes": ["The plasma frequency is 4.37 eV in the ab plane and 3.68 along c, with a root mean square of 4.15. On their own k-mesh, these sums have 0.45 states per eV and atom at the Fermi level.", "The resistivity times λ is 14.5 × 10⁻¹⁶ Ω m² in the ab plane and 15.9 along c, with a harmonic mean of 14.9."]}, "run_times": {"this_property": ["r²SCAN single point with band energies, 3 runs (3 atoms, 10×10×10 k-mesh): from 11 s (bands at 133 k-points) to 14 s (bands at 320 k-points) on 4 vCPUs (Intel Xeon), summing to 38 s.", "BoltzTraP2, band interpolation and Boltzmann transport, 2 runs (3 atoms, 3 bands): 6 s (133 irreducible k-points) and 6 s (297 irreducible k-points) on 4 vCPUs (AMD EPYC).", "Together these used 3.3 vCPU-minutes."]}}